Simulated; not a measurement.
{"formula": "CaCuF5", "space_group": "P2_1/c", "property": "magnetic ground state among collinear orders", "method": {"name": "r²SCAN", "program": "dft", "known_error": "On insulators without a U in our tests, it told rightly whether a magnet has a net moment or is an antiferromagnet in 124 of 135, missed measured ordered moments by 0.4 μB on average, and gave an order to 9 of 22 that really have none. Its competing phases and elements may have used any of our builds. Put on one zero, their energies agreed within 0.13 meV per atom in nine of ten, but about one magnetic run in fifty ended in another state."}, "notes": ["The moments are spins alone, and a site's is that within a sphere whose radius is about 0.4 of its atom's shortest bond.", "A label such as F1 counts that element's sites, in the structure's order."], "caution": "Some of these results are doubtful; see the notes after them.", "structure": {"cell": {"a": 5.369, "b": 10.007, "c": 7.449, "beta": 109.69}, "sites": [["Ca", "4e", 0.0316, 0.0203, 0.2563], ["Cu", "4e", 0.3875, 0.2457, 0.5979], ["F", "4e", 0.0968, 0.1252, 0.551], ["F", "4e", 0.1467, 0.1119, 0.0063], ["F", "4e", 0.329, 0.6423, 0.3632], ["F", "4e", 0.3616, 0.205, 0.3407], ["F", "4e", 0.3964, 0.6006, 0.8113]], "relaxed_in": "r²SCAN", "starting_structure": "a calculated one from the Materials Project"}, "values": {"magnetic_order": "antiferromagnetic", "kind_of_order_is_decided_in_this_method": true, "net_moment_μB_per_formula_unit": 0.0, "site_moments_μB": {"Cu": [1.19, -1.19], "F1": [0.1, -0.1], "F2": [0.1, -0.1], "F3": [0.14, -0.14], "F5": [0.14, -0.14]}, "list_of_orders": [{"order": "the ground state's order (spins opposed in all of the Cu–Cu pairs at 3.71 Å, 1/3 at 5.38 Å and all at 5.41 Å)", "energy_meV_per_magnetic_atom": -74}, {"order": "spins opposed in all of the Cu–Cu pairs at 3.71 Å, 2/3 at 5.38 Å and none at 5.41 Å", "energy_meV_per_magnetic_atom": -74}, {"order": "spins opposed in all of the Cu–Cu pairs at 3.71 Å, all at 5.38 Å and none at 5.41 Å", "energy_meV_per_magnetic_atom": -74}, {"order": "spins opposed in all of the Cu–Cu pairs at 3.71 Å, none at 5.38 Å and all at 5.41 Å", "energy_meV_per_magnetic_atom": -74}, {"order": "parallel spins", "energy_meV_per_magnetic_atom": 0}]}, "ground_state": {"method": "r²SCAN", "program": "dft", "energy_above_hull_meV_per_atom": 9}, "notes_on_the_results": {"notes": ["By their coarse meshes of k-points, the list's energies can be several meV off.", "Spins are opposed in all of the Cu–Cu pairs at 3.73 Å and in 1/3 at 5.37 Å. The spins form alternating (1 0 −1) layers, 2.5 Å apart. The pairs that F bridges at over 140° are Cu–F–Cu at 3.73 Å (152°), all opposed.", "This is the lowest state found from 15 collinear starts. The list's distances and energies, per Cu, are from rougher runs with fewer k-points, on the structure relaxed from parallel spins. With the two compared states relaxed and with the full k-points, this state lies 85 meV per Cu below parallel spins. The list leaves out further states, from −40 up.", "Without a U, the gap in r²SCAN of a compound with moments on an open d shell can be several times too narrow."]}}